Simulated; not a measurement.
{"formula": "Mn2Ir5GaB2", "space_group": "P4/mbm", "property": "Mössbauer parameters", "of": {"nucleus": "193Ir"}, "method": {"name": "r²SCAN", "program": "dft", "known_error": "These runs use the DFT code's usual PAW data, as the ground state did."}, "notes": ["The hyperfine field rests on the calculated magnetic order, leaves out its orbital and dipolar parts, which can be as large, and isn't given as a value. It has hardly been tested at this nucleus, and may be several times off.", "Spin–orbit coupling is left out, which can move the gradients at and beside Ir. In our tests it moved some heavy elements' by next to nothing, and Bi's in Bi₂Se₃ by over half.", "The gradients are those of the magnetic state, whose order, uneven filling of the orbitals or slight distortion can give a site a gradient or an asymmetry that the structure's symmetry forbids.", "The remaining notes are on the crystal's structure and ground state.", "r²SCAN can give a metal moments that are too large, or that the real one lacks, and can choose the wrong order."], "caution": "Some of these results are doubtful; see the notes after them.", "structure": {"cell": {"a": 9.366, "c": 2.905}, "sites": [["Mn", "4g", 0.1768, 0.6768, 0], ["Ir", "2c", 0, 0.5, 0.5], ["Ir", "8j", 0.0713, 0.2141, 0.5], ["Ga", "2a", 0, 0, 0], ["B", "4g", 0.3736, 0.8736, 0]], "relaxed_in": "r²SCAN", "starting_structure": "a calculated one from the Alexandria database"}, "values": {"sites": {"Ir1": {"isomer_shift_mm_per_s": -0.25, "quadrupole_splitting_mm_per_s": -1.01, "Vzz_1e21_V_per_m2": -6.11, "asymmetry": 0.69, "Vzz_axis": "at right angles to c", "contact_hyperfine_field_T": null}, "Ir2": {"isomer_shift_mm_per_s": -0.62, "quadrupole_splitting_mm_per_s": null, "contact_hyperfine_field_T": null}}, "mean_isomer_shift_mm_per_s": -0.55}, "ground_state": {"method": "r²SCAN", "program": "dft", "energy_above_hull_meV_per_atom": 0, "magnetic_order": "antiferromagnetic"}, "notes_on_the_results": {"notes": ["The parameters are for atoms at rest. Velocities are for the γ ray of 73 keV. The splitting has the sign of eQVzz, for the ground level's tabulated quadrupole moment Q of +751 mb (Stone, IAEA, INDC(NDS)-0833, 2021). A site's number counts its element's sites in the structure's order.", "At Ir1, a coarser mesh of k-points changes the quadrupole splitting by 0.15 mm/s.", "At Ir1 the calculation gives a contact hyperfine field of zero.", "At Ir2 the quadrupole splitting comes out as 0.59 mm/s in size. That isn't given as a value, since a coarser mesh of k-points changes it by 0.27 mm/s.", "At Ir2 the calculation gives a contact hyperfine field of zero.", "By Löwdin's projections in the DFT code, Ir1's d orbitals hold 7.95 electrons, and dxy + dx²−y² − (dxz + dyz)/2 − dz² is +0.24, with z along the axis of Vzz. These counts move charge from anions to cations, so they compare only between sites with like neighbours, and to about 0.03 electron. A positive imbalance makes Vzz more positive, but uneven p orbitals, which aren't counted, often outweigh it.", "The isomer shift is against Ir metal, from the density at the nucleus by a straight line that is fitted to the measured shifts of 7 sites. So few sites make the known error itself unsure, and five of them are complex ions, which we calculated in salts of our own choice."]}, "run_times": {"this_property": ["r²SCAN single point with electric field gradients, 3 runs (40 atoms, 192 k-points, spin-polarised): 80 s to 4.4 min each on 16 vCPUs (Intel Xeon), summing to 7.3 min.", "r²SCAN search for the lowest filling of the orbitals with electric field gradients (40 atoms, 192 k-points, spin-polarised): 4.7 min on 16 vCPUs (Intel Xeon).", "r²SCAN single point with electric field gradients on a coarser k-mesh as a check, 3 runs (40 atoms, 175 k-points, spin-polarised): 51 to 83 s each on 16 vCPUs (Intel Xeon), summing to 3.2 min.", "r²SCAN search for the lowest filling of the orbitals with electric field gradients on a coarser k-mesh as a check (40 atoms, 175 k-points, spin-polarised): 2.5 min on 16 vCPUs (Intel Xeon).", "r²SCAN single point (40 atoms, 180 k-points, spin-polarised): 2.2 min on 16 vCPUs (AMD EPYC).", "Together these used 5.3 vCPU-hours."]}}